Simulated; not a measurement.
{"formula": "Mn4B2S6O25", "space_group": "P-3", "property": "electric field gradients and quadrupole couplings", "method": {"name": "r²SCAN+U (U = 1.7 eV on Mn)", "program": "dft", "known_error": "In our tests on 74 crystals, none a known magnet or with a U, 83 quadrupole couplings lay typically 10% from the measured ones, but small ones can be far off, and in four salts with nearly degenerate d orbitals Fe's Mössbauer splittings were mostly 1.6 to 3 times too large."}, "notes": ["The gradients are for atoms at rest. Vzz is the tensor's principal value of largest size. A coupling is the size of eQVzz/h, for the isotope's tabulated quadrupole moment Q (Stone, IAEA, INDC(NDS)-0833, 2021). A site's number counts its element's sites in the structure's order.", "The gradients are those of the magnetic state, whose order, uneven filling of the orbitals or slight distortion can give a site a gradient or an asymmetry that the structure's symmetry forbids. Where it makes a site's atoms differ, the largest is given. An NQR line leaves out the hyperfine field of that order, which would split it.", "The remaining notes are on the crystal's structure and ground state.", "In our tests on oxides of divalent Mn or Ni, the gap in r²SCAN with a U was mostly too narrow, by up to 1.8 eV.", "r²SCAN+U can choose the wrong magnetic order, or give one to a crystal that really has none."], "structure": {"cell": {"a": 8.132, "c": 7.786}, "sites": [["Mn", "2d", "1/3", "2/3", 0.0441], ["Mn", "2d", "1/3", "2/3", 0.4571], ["B", "2c", 0, 0, 0.1738], ["S", "6g", 0.0387, 0.345, 0.7509], ["O", "1a", 0, 0, 0], ["O", "6g", 0.0605, 0.87, 0.2535], ["O", "6g", 0.1178, 0.6109, 0.2506], ["O", "6g", 0.1502, 0.4146, 0.9082], ["O", "6g", 0.1535, 0.418, 0.5963]], "relaxed_in": "r²SCAN+U (U = 1.7 eV on Mn)", "starting_structure": "a calculated one from the Open Quantum Materials Database"}, "values": {"sites": {"Mn1": {"Vzz_1e21_V_per_m2": -0.46, "asymmetry": 0.0, "isotope": "55Mn", "quadrupole_coupling_size_MHz": 3.65, "highest_NQR_line_MHz": 1.1}, "Mn2": {"Vzz_1e21_V_per_m2": -0.67, "asymmetry": 0.0, "isotope": "55Mn", "quadrupole_coupling_size_MHz": 5.32, "highest_NQR_line_MHz": 1.6}, "B": {"Vzz_1e21_V_per_m2": -0.91, "asymmetry": 0.0, "Vzz_axis": "along c (towards a neighbouring O)", "isotope": "11B", "quadrupole_coupling_size_MHz": 0.889, "highest_NQR_line_MHz": 0.444}, "S": {"Vzz_1e21_V_per_m2": 2.47, "asymmetry": 0.53, "isotope": "33S", "quadrupole_coupling_size_MHz": 4.14, "highest_NQR_line_MHz": 2.17}, "O1": {"Vzz_1e21_V_per_m2": 13.7, "asymmetry": 0.0, "isotope": "17O", "quadrupole_coupling_size_MHz": 8.46, "highest_NQR_line_MHz": 2.54}, "O2": {"Vzz_1e21_V_per_m2": 16.2, "asymmetry": 0.44, "isotope": "17O", "quadrupole_coupling_size_MHz": 10.0, "highest_NQR_line_MHz": 2.9}, "O3": {"Vzz_1e21_V_per_m2": 14.0, "asymmetry": 0.21, "isotope": "17O", "quadrupole_coupling_size_MHz": 8.66, "highest_NQR_line_MHz": 2.58}, "O4": {"Vzz_1e21_V_per_m2": 14.0, "asymmetry": 0.13, "isotope": "17O", "quadrupole_coupling_size_MHz": 8.64, "highest_NQR_line_MHz": 2.58}, "O5": {"Vzz_1e21_V_per_m2": 14.0, "asymmetry": 0.09, "isotope": "17O", "quadrupole_coupling_size_MHz": 8.67, "highest_NQR_line_MHz": 2.6}}}, "ground_state": {"method": "r²SCAN+U", "program": "dft", "energy_above_hull_meV_per_atom": 0, "magnetic_order": "ferrimagnetic"}, "notes_on_the_results": {"notes": ["By Löwdin's projections, B's p orbital along the axis of Vzz holds 0.59 electrons, and the two across it 0.56 each on average. These counts move charge from anions to cations, so they compare only between sites with like neighbours, and to about 0.03 electron. In our tests an imbalance of under 0.2 electron followed the gradient poorly.", "The remaining notes are on the crystal's structure and ground state.", "Its opposed Mn moments are equal, as in an antiferromagnet, and it counts as ferrimagnetic only because no symmetry relates their sites."]}, "run_times": {"this_property": ["r²SCAN+U single point with electric field gradients (37 atoms, 96 k-points, spin-polarised): 32 s on 16 vCPUs (AMD EPYC).", "r²SCAN+U single point (37 atoms, 96 k-points, spin-polarised): 87 s on 16 vCPUs (AMD EPYC).", "Together these used 32 vCPU-minutes."]}}